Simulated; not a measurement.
{"formula": "BaLaMg2", "space_group": "P4/mmm", "property": "phonon-limited electrical resistivity", "method": {"name": "An attempt at harmonic phonons and their coupling to each spin's electrons by linear response in PBEsol, without spin–orbit coupling", "program": "dft", "known_error": "It leaves out magnons and disorder of the spins, and in our tests it gave 0.24 to 0.79 times the measured resistivities of seven magnets that are ordered at 300 K, and Fe's current a polarisation of 21%, against 77% measured in a film (arXiv:2412.20531)."}, "notes": ["It's in PBEsol since we don't run r²SCAN's linear response on magnets."], "caution": "The crystal's structure or ground state is in some doubt; see the notes after the results.", "values": {"resistivity_300K_microohm_cm": null}, "structure": {"cell": {"a": 4.169, "c": 8.406}, "sites": [["Ba", "1a", 0, 0, 0], ["La", "1b", 0, 0, 0.5], ["Mg", "2h", 0.5, 0.5, 0.2869]], "relaxed_in": "r²SCAN", "starting_structure": "a calculated one from the Alexandria database"}, "ground_state": {"method": "r²SCAN", "program": "dft", "energy_above_hull_meV_per_atom": 39, "magnetic_order": "ferromagnetic", "kind_of_order_is_decided_in_this_method": false}, "notes_on_the_results": {"notes": ["No value is given. PBEsol loses its moments, so the response would be of another state than the ground state's. Either state may be the real one.", "The remaining notes are on the crystal's structure and ground state.", "The magnetic order is undecided, since the lowest states are too close to rank with confidence. DFT often gives a metal weak moments that the real one lacks, so this one's may not be real."]}, "run_times": {"this_property": ["PBEsol single point (4 atoms, 64 k-points, spin-polarised): 4 s on 4 vCPUs (AMD EPYC).", "PBEsol relaxation, 2 runs (4 atoms): 7 s (294 k-points, 7 steps) and 14 s (1,536 k-points, 5 steps) on 4 vCPUs (AMD EPYC).", "PBEsol relaxation (4 atoms, 1,536 k-points, spin-polarised, 2 steps): 6 s on 16 vCPUs (AMD EPYC).", "Together these used 3.3 vCPU-minutes."]}}